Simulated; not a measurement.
{"formula": "Sr3Te2S", "space_group": "I4/mmm", "property": "point defect", "of": {"defect": "F on S's site"}, "method": {"name": "HSE06 supercell at one k-point, with the atoms held where r²SCAN+rVV10 left them after a search in PBEsol, and corrected for its size", "program": "VASP 6.6.1, with our DFT code for the band gap and the permittivities, and pydefect 0.10.1 for the correction"}, "notes": ["Charges from +1 to −1 were calculated, in a supercell of 54 atoms whose images lie 13.7 Å apart. There, at one mean-value k-point, away from Γ, VASP relaxed eleven defect structures with PBEsol, and then, with r²SCAN+rVV10, the best at each charge that the defect held. A relaxation stops, often at its first step in the second functional, once it is predicted to gain under 4 meV more in the first or 8 meV in the second, and that gain is counted. One that runs out of steps may have up to 50 meV left. The size correction (after Kumagai and Oba) uses a static permittivity of 10.3 to 15.3 by axis.", "Only the nearest neighbours are listed, so longer bonds may be left out.", "The remaining notes are on the crystal's structure and ground state.", "The gap in r²SCAN+rVV10 is typically 20 to 30% too narrow, by our tests.", "With spin–orbit coupling a gap in r²SCAN+rVV10 is usually too narrow, so it needn't be nearer the real one than the gap without."], "caution": "Some of these results are doubtful; see the notes after them.", "values": {"host_band_gap_eV": 2.5, "stable_charges": [1, 0], "further_charges_may_be_stable": true, "transition_levels": [{"charges": "+1/0", "above_valence_band_eV": 2.35, "below_conduction_band_eV": 0.15}]}, "structure": {"cell": {"a": 4.589, "c": 19.305}, "sites": [["Sr", "2a", 0, 0, 0], ["Sr", "4e", 0, 0, 0.3433], ["Te", "4e", 0, 0, 0.168], ["S", "2b", 0, 0, 0.5]], "relaxed_in": "r²SCAN+rVV10", "starting_structure": "a calculated one from the Alexandria database"}, "ground_state": {"method": "r²SCAN+rVV10", "program": "our DFT code", "energy_above_hull_meV_per_atom": 64, "magnetic_order": "none"}, "notes_on_the_results": {"notes": ["VASP then ran HSE06 on two of the defect's structures and on the perfect cell, with the atoms held. Those are the states that were stable in r²SCAN or might become so, and the hybrid hasn't tested any other charge. The valence-band top is the perfect cell's highest level, moved by r²SCAN's step from its k-point to the true top, and the gap of 2.5 eV is HSE06's by our DFT code. These values leave out spin–orbit coupling, which narrows the ground state's gap by 0.26 eV.", "As the Fermi level rises through the gap, the defect's charge goes from +1 to 0. (+1/0) lies 2.35 eV above the valence-band top and 0.15 eV below the conduction-band bottom. No negative state was found to be stable in the gap.", "Counting from the valence-band top, the study from r²SCAN+rVV10's energies, in the same gap, has (+1/0) at 2.21 eV.", "At a charge of +1, it has 3 Sr at 2.56 Å, where S had 6 Sr at 3.03 to 3.24 Å (of which 3 Sr are now 4.02 to 4.52 Å away), and lies 1.2 Å off the site. At a charge of 0, with one unpaired electron and 65% of the atoms' spin on four Sr and one F, it has 3 Sr at 2.45 to 2.49 Å, where S had 6 Sr at 3.03 to 3.24 Å (of which 3 Sr are now 4.12 to 4.68 Å away), and lies 1.6 Å off the site.", "At a charge of −1 the extra electrons spread widely from each of the search's usual starting structures that settled in PBEsol, whose conduction band lies too low. So four distorted starting structures were relaxed again at a k-point where that band lies 0.25 eV higher. None gave a settled structure with those electrons localised in the gap. A DX centre isn't ruled out.", "HSE06 often makes so wide a gap too narrow, by a few tenths of an eV or, in the widest, by over 2 eV, so levels may lie further from one edge or both than is given, and one just inside the true gap may be missed."], "on_the_method": {"known_error": "Twenty donors' levels were 0.13 eV from measured ones on average, but the eight deeper than 0.1 eV were 0.3 off and the worst 1.2."}}, "run_times": {"this_property": ["Our DFT code, r²SCAN single point, 2 runs (6 atoms): 5 s (75 k-points) and 7 s (243 k-points) on 4 vCPUs (AMD EPYC).", "Our DFT code, r²SCAN single point with band energies, 4 runs (6 atoms): from 5 s (75 k-points, bands at 6 k-points) to 10 s (75 k-points, bands at 50 k-points) on 4 vCPUs, summing to 30 s.", "Our DFT code, HSE06 single point with band energies (6 atoms, 75 k-points, bands at 3 k-points): 66 s on 16 vCPUs (Intel Xeon).", "Our DFT code, r²SCAN DFPT Γ-point phonons, permittivity and Born charges with their ground state (6 atoms, 72 k-points, further k-points of its own for the field's response): 26 s on 16 vCPUs (Intel Xeon).", "pydefect, finite-size charge corrections, 10 runs: 2 to 3 s each on 4 vCPUs (AMD EPYC), summing to 21 s.", "Its runs, timed or not, include those on the perfect crystal, and the semilocal search for the defect's structures."]}}